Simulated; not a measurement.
{"formula": "Sr3Al2Sb4", "space_group": "C2/c", "property": "band gap under pressure", "method": {"name": "r²SCAN+rVV10, from cells of slightly less and more volume with the shape and atoms relaxed, at 0 K", "program": "dft", "known_error": "In our tests of r²SCAN on nine mostly stiff crystals without moments, the gap's dE/d ln V was on average 1.0 eV from the measured one and its dE/dP 7 meV per GPa, though a soft crystal's error per GPa can be many times that."}, "notes": ["The slopes leave out spin–orbit coupling, which can change them.", "The remaining notes are on the crystal's structure and ground state.", "Without spin–orbit coupling, a narrow gap in r²SCAN+rVV10 of a compound of Sb, Te, Hg or Tl can be too wide as well as too narrow."], "values": {"gap_slope_with_pressure_meV_per_GPa": -32.3, "gap_slope_with_log_volume_eV": 1.27, "least_direct_gap_slope_with_log_volume_eV": 1.39, "hydrostatic_bulk_modulus_GPa": 39.2}, "structure": {"cell": {"a": 14.43, "b": 11.218, "c": 7.205, "beta": 91.11}, "sites": [["Sr", "4e", 0, 0.1004, 0.25], ["Sr", "8f", 0.1216, 0.3734, 0.9741], ["Al", "8f", 0.2051, 0.1228, 0.5824], ["Sb", "8f", 0.1138, 0.3267, 0.4781], ["Sb", "8f", 0.1561, 0.0863, 0.9317]], "relaxed_in": "r²SCAN+rVV10", "starting_structure": "a guess, made by putting other elements into another crystal's structure, and relaxing or resizing it with learned potentials"}, "ground_state": {"method": "r²SCAN+rVV10", "program": "dft", "energy_above_hull_meV_per_atom": 0, "band_gap_eV": 0.9, "band_gap_with_spin_orbit_eV": 0.81, "magnetic_order": "none"}, "notes_on_the_results": {"notes": ["With 2% less and more volume (steps of 0.02 in ln V), and the shape and atoms relaxed, the pressure changes by +0.82 and −0.75 GPa, which is a bulk modulus of 39.2 GPa. Each 1% of volume changes a by 0.28%, b by 0.26% and c by 0.46%, and the angles too.", "The r²SCAN+rVV10 gap changes by −27 meV when squeezed and by +24 meV when stretched, so dE/d ln V is 1.27 eV and dE/dP is −32.3 meV per GPa.", "The least direct gap changes by −30 meV when squeezed and by +26 meV when stretched, so its dE/d ln V is 1.39 eV and its dE/dP is −35.5 meV per GPa."]}, "run_times": {"this_property": ["r²SCAN+rVV10 relaxation in a fixed cell, 7 runs (18 atoms, 64 k-points): from 23 s (3 steps) to 47 s (4 steps) on 16 vCPUs (Intel Xeon), summing to 4.2 min.", "r²SCAN+rVV10 single point with band energies, 3 runs (18 atoms, 48 k-points, bands at 43 k-points): 12 to 27 s each on 16 vCPUs (Intel Xeon), summing to 60 s.", "Together these used 83 vCPU-minutes."]}}